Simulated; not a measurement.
{"formula": "Rb4BiF", "space_group": "Cmcm", "property": "refractive index and optical absorption", "method": {"name": "r²SCAN with spin–orbit coupling, by independent particles, with the shift that would give HSE06's gap without the coupling, and without excitons, local fields or phonons", "program": "dft", "known_error": "In our tests it missed 15 measured gaps of compounds of Tl, Pb or Bi by 0.4 eV on average, mostly too low, and eight refractive indices were 4% too high."}, "notes": ["Each transition is smeared by 0.1 eV, which limits how well an onset is placed.", "The remaining notes are on the crystal's structure and ground state.", "The ground state's two gaps alone don't show whether spin–orbit coupling has inverted the bands.", "Without spin–orbit coupling, the gap in r²SCAN+rVV10 of a compound of Pb, Bi or Po can be far wider than the real one, as it is in PbTe and Bi₂Te₃.", "With spin–orbit coupling a gap in r²SCAN+rVV10 is usually too narrow, unless the bands are inverted, so it needn't be nearer the real one than the gap without."], "structure": {"cell": {"a": 5.999, "b": 19.37, "c": 7.857}, "sites": [["Rb", "4a", 0, 0, 0], ["Rb", "4c", 0, 0.4244, 0.25], ["Rb", "8f", 0, 0.1898, 0.4993], ["Bi", "4c", 0, 0.6246, 0.25], ["F", "4c", 0, 0.9045, 0.25]], "relaxed_in": "r²SCAN+rVV10", "starting_structure": "a calculated one from the Alexandria database"}, "values": {"refractive_index_at_long_wavelengths": 2.76, "electronic_permittivity": 7.62, "refractive_index_at_589_nm": 2.27, "refractive_index_at_589_nm_by_polarisation": {"along a": 2.35, "along b": 2.36, "along c": 2.08}, "birefringence_at_long_wavelengths": 0.051, "birefringence_at_589_nm": 0.28, "abbe_number": null, "onset_of_direct_absorption_at_1_per_μm_eV": 0.53, "onset_above_band_gap_eV": 0.15, "onset_of_direct_absorption_at_10_per_μm_eV": 1.47, "direct_absorption_at_589_nm_per_μm": 23, "efficiency_of_an_ideal_solar_cell_0.5_μm_thick_by_direct_absorption_percent": 8.3}, "ground_state": {"method": "r²SCAN+rVV10", "program": "dft", "energy_above_hull_meV_per_atom": 7, "magnetic_order": "none"}, "notes_on_the_results": {"notes": ["Every transition is moved up by 0.11 eV, which without the coupling would make the least direct gap 0.70 eV, as in HSE06. The coupling narrows r²SCAN's least direct gap by 0.30 eV, to 0.29 eV, which the shift makes 0.39 eV. It narrows r²SCAN's band gap by 0.16 eV, and the same change turns the 0.54 eV in HSE06 into 0.38 eV.", "Some polarisation reaches 1 per μm at 0.39 eV, and at 0.56 eV all of them do, a spread of 0.16 eV. By axis, it is first reached at 0.39 eV along a, 0.56 eV along b and 0.53 eV along c. In between, the strongest absorption falls back to 0.93 per μm, at 0.48 eV.", "Up to 7 eV, the mean ε₂, smoothed by 0.1 eV, has peaks of 5.6 at 1.8 eV and 6.8 at 3.3 eV.", "Light of 589 nm lies above the direct gap, so the index there is the real part of a complex one, which we haven't tested and which can change fast with the wavelength. The mean index doesn't rise from 656 nm to 486, where it is 2.52 and 2.31, so it has no Abbe number.", "Sunlight (AM1.5G) offers 67.2 mA/cm² above the band gap of 0.38 eV, of which a film 500 nm thick on a mirror, with no reflection at its front, absorbs 64.7. With only the radiative loss of a perfect absorber with that gap, a film's efficiency would be 8.3%.", "Without the coupling, by the same functional and shift, absorption would reach 1 per μm at 0.85 eV, which is 0.31 eV above its band gap of 0.54 eV; the spread between polarisations would be 0.19 eV; at 589 nm the absorption would be 25 per μm and the index 2.57; a film's efficiency would be 13.7%."]}, "run_times": {"this_property": ["r²SCAN single point, 2 runs (12 atoms): 11 s (24 k-points) and 25 s (120 k-points) on 4 vCPUs (Intel Xeon).", "r²SCAN single point with band energies (12 atoms, 48 k-points, bands at 66 k-points): 30 s on 16 vCPUs (Intel Xeon).", "r²SCAN single point with band energies (12 atoms, 48 k-points, bands at 8 k-points): 15 s on 4 vCPUs (Intel Xeon).", "HSE06 single point with band energies (12 atoms, 36 k-points, bands at 3 k-points): 29 s on 32 vCPUs (Intel Xeon).", "r²SCAN+SOC single point with band energies (12 atoms, 36 k-points, with a search for the band edges over many further k-points): 20 s on 16 vCPUs (Intel Xeon).", "r²SCAN+SOC ground state and band symmetries (12 atoms, 144 k-points): 97 s on 16 vCPUs (AMD EPYC).", "r²SCAN+SOC single point with independent-particle optics (12 atoms, 144 k-points, 1,152-point k-mesh for the optics, 270 bands): 16 min on 16 vCPUs (Intel Xeon).", "r²SCAN single point with independent-particle optics (12 atoms, 144 k-points, 1,152-point k-mesh for the optics, 135 bands): 70 s on 16 vCPUs (Intel Xeon).", "r²SCAN single point with independent-particle optics (12 atoms, 72 k-points, 135 bands, k·p interpolation between the k-points): 1.8 min on 4 vCPUs (Intel Xeon).", "Together these used 5.6 vCPU-hours."]}}